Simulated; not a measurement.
{"formula": "AgOF2", "space_group": "C2", "property": "phonon spectrum", "method": {"name": "harmonic phonons by finite displacements in r²SCAN+rVV10", "program": "The DFT code for the forces and phonopy 4.13 for the interpolation, with our own scripts for the force constants and sums", "known_error": "In our tests of r²SCAN on magnetic insulators, mostly with a U, the highest optical frequency at Γ, without any longitudinal shift, was typically 1% from the measured one and at worst 35% (17 crystals), and the entropy, which lacks the spins' part, up to 22% too low (4)."}, "notes": ["The force constants are from frozen waves at 6 distinct wavevectors, on a superlattice that is at least 7 Å across.", "The sums over the modes are given whether or not the crystal survives to each temperature, and leave out anharmonicity, thermal expansion and the spins' part.", "An instability between the calculated wavevectors could be missed, as could a weak one to a uniform strain.", "The Debye temperature is that of a Debye spectrum with the same mean frequency, and can lie far from the usual one, which rests on the sound waves.", "A negative frequency is an imaginary one.", "Wavevectors q are in the reciprocal axes of the conventional cell.", "The remaining notes are on the crystal's structure and ground state.", "Without a U, the gap in r²SCAN+rVV10 of a compound with moments on an open d shell can be several times too narrow.", "r²SCAN+rVV10 can choose the wrong magnetic order, or give one to a crystal that really has none."], "caution": "Some of these results are doubtful; see the notes after them.", "values": {"has_imaginary_modes": null, "highest_frequency_cm-1": 1590, "optical_frequencies_at_gamma_cm-1": [57, 74, 85, 103, 117, 124, 134, 145, 167, 178, 179, 205, 273, 299, 314, 374, 378, 385, 416, 418, 1590], "frequencies_at_zone_boundary_cm-1": {"q = (1, 0, 0)": [14, 26, 34, 53, 78, 80, 105, 118, 120, 137, 143, 165, 178, 179, 209, 276, 299, 315, 376, 381, 390, 416, 418, 1590], "q = (1, 0, 1/2)": [31, 53, 57, 68, 79, 83, 94, 107, 116, 126, 141, 145, 156, 193, 213, 303, 310, 332, 333, 381, 398, 431, 438, 1590], "q = (0, 0, 1/2)": [35, 38, 53, 61, 70, 94, 110, 113, 116, 119, 135, 146, 157, 191, 210, 298, 307, 334, 335, 380, 397, 434, 447, 1590], "q = (1/2, 1/2, 0)": [38, 51, 57, 79, 91, 99, 105, 108, 114, 125, 138, 170, 171, 202, 202, 291, 292, 342, 344, 393, 394, 426, 427, 1588], "q = (1/2, 1/2, 1/2)": [48, 58, 66, 78, 80, 81, 101, 118, 128, 134, 137, 139, 143, 223, 224, 274, 277, 372, 373, 380, 381, 421, 422, 1587]}, "dispersion_cm-1": {"(ζ, 0, 0)": {"ζ = 0": [0, 0, 0, 57, 74, 85, 103, 117, 124, 134, 145, 167, 178, 179, 205, 273, 299, 314, 374, 378, 385, 416, 418, 1590], "ζ = 1/4*": [5, 10, 12, 56, 75, 85, 103, 117, 123, 134, 145, 167, 178, 179, 206, 274, 299, 314, 376, 377, 385, 416, 418, 1590], "ζ = 1/2*": [9, 18, 23, 55, 76, 83, 104, 117, 122, 135, 144, 166, 178, 179, 207, 275, 299, 314, 377, 379, 387, 416, 418, 1590], "ζ = 3/4*": [13, 24, 31, 54, 77, 82, 105, 118, 120, 136, 143, 166, 178, 180, 209, 275, 299, 315, 376, 380, 389, 416, 418, 1590], "ζ = 1": [14, 26, 34, 53, 78, 80, 105, 118, 120, 137, 143, 165, 178, 179, 209, 276, 299, 315, 376, 381, 390, 416, 418, 1590]}, "(0, ζ, 0)": {"ζ = 0": [0, 0, 0, 57, 74, 85, 103, 117, 124, 134, 145, 167, 178, 179, 205, 273, 299, 314, 374, 378, 385, 416, 418, 1590], "ζ = 1/4*": [-6, 44, 62, 68, 77, 81, 104, 112, 120, 130, 148, 163, 179, 188, 204, 284, 294, 320, 366, 385, 393, 417, 423, 1589], "ζ = 1/2*": [43, 48, 54, 81, 88, 103, 104, 108, 114, 125, 138, 169, 171, 202, 202, 291, 292, 342, 344, 393, 394, 426, 426, 1588], "ζ = 3/4*": [-12, 53, 55, 59, 74, 83, 109, 113, 118, 137, 143, 162, 182, 188, 205, 286, 294, 320, 375, 383, 394, 417, 423, 1589], "ζ = 1": [14, 26, 34, 53, 78, 80, 105, 118, 120, 137, 143, 165, 178, 179, 209, 276, 299, 315, 376, 381, 390, 416, 418, 1590]}, "(0, 0, ζ)": {"ζ = 0": [0, 0, 0, 57, 74, 85, 103, 117, 124, 134, 145, 167, 178, 179, 205, 273, 299, 314, 374, 378, 385, 416, 418, 1590], "ζ = 1/8*": [4, 15, 35, 56, 72, 84, 103, 116, 122, 134, 145, 164, 172, 181, 206, 276, 301, 315, 366, 378, 399, 414, 421, 1590], "ζ = 1/4*": [12, 32, 52, 65, 68, 81, 102, 113, 119, 133, 144, 157, 160, 186, 208, 284, 305, 318, 355, 377, 409, 420, 428, 1590], "ζ = 3/8*": [24, 44, 52, 57, 75, 95, 97, 111, 119, 129, 138, 147, 158, 190, 209, 293, 308, 325, 345, 378, 401, 431, 441, 1590], "ζ = 1/2": [35, 38, 53, 61, 70, 94, 110, 113, 116, 119, 135, 146, 157, 191, 210, 298, 307, 334, 335, 380, 397, 434, 447, 1590]}}, "density_of_states": {"bin_width_cm-1": 100, "percent_of_modes": [26, 30, 13, 16, 10, 0, 0, 0, 0, 0, 0, 0, 0, 0, 0, 4]}, "mean_frequency_cm-1": 258, "mean_frequency_by_element_cm-1": {"Ag": 141, "O": 347, "F": 271}, "debye_temperature_of_the_mean_frequency_K": 494, "widest_gap_cm-1": 1140, "branch_groups": [{"branches": 15, "range_cm-1": [0, 224], "kinetic_energy_percent": {"F": 34, "O": 33, "Ag": 33}}, {"branches": 8, "range_cm-1": [273, 447], "kinetic_energy_percent": {"F": 87, "Ag": 13}}, {"branches": 1, "range_cm-1": [1587, 1590], "kinetic_energy_percent": {"O": 100}}], "zero_point_energy_meV_per_atom": 47.9, "vibrational_free_energy_meV_per_atom": {"50 K": 47, "100 K": 42, "200 K": 23, "298 K": -6, "600 K": -135, "1000 K": -363}, "vibrational_entropy_J_per_K_mol_atoms": {"50 K": 5.3, "100 K": 12.6, "200 K": 24.2, "298 K": 32.4, "600 K": 48.3, "1000 K": 60.6}, "isochoric_heat_capacity_J_per_K_mol_atoms": {"50 K": 7.6, "100 K": 13.6, "200 K": 19.5, "298 K": 21.6, "600 K": 23.6, "1000 K": 24.4}, "isochoric_specific_heat_at_298_K_J_per_g_K": 0.534, "mean_on_site_force_constant_N_per_m": {"Ag": 220, "O": 405, "F": 97}, "rms_displacement_along_one_axis_at_298_K_Å": null, "rms_displacement_along_one_axis_at_0_K_Å": null, "rms_displacement_by_axis_at_298_K_Å": null}, "structure": {"cell": {"a": 11.912, "b": 3.811, "c": 5.795, "beta": 93.15}, "sites": [["Ag", "4c", 0.2489, 0, 0.2465], ["O", "4c", 0.0012, 0.3937, 0.3962], ["F", "4c", 0.1693, 0.5892, 0.0597], ["F", "4c", 0.1748, 0.9049, 0.5604]], "relaxed_in": "r²SCAN+rVV10", "starting_structure": "a calculated one from the Alexandria database"}, "ground_state": {"method": "r²SCAN+rVV10", "program": "dft", "energy_above_hull_meV_per_atom": 79, "magnetic_order": "antiferromagnetic"}, "notes_on_the_results": {"notes": ["No Born charges could be had, so the LO–TO splitting is left out near Γ, and the top of each band of modes may be too low. So may the highest frequency, and any gap between the bands may be too wide or not be real.", "No mode is imaginary at the wavevectors that were calculated. Between them the interpolation dips to 13i cm⁻¹ in a few modes, which is probably its own error. Calculated directly at q = (3/4, 1/4, 0), where it gave 11i, the lowest mode is 20 cm⁻¹. The interpolation dips at q = (1/8, 1/8, −1/8) too, where there is no direct result.", "The zone's boundary is listed only where a wave doubles the cell. The softest mode there has 74% of its kinetic energy on Ag and 26% on F, and moves the atoms mostly along c.", "The displacements are unsettled and may be far off, and the sums at 50 to 200 K are less sure than the rest, since they rest on the longest waves, which the interpolation makes too soft.", "A mode at Γ or on the zone's boundary is too soft, beside the calculation's noise, to be sure of its frequency or that it's real.", "The forces are those of its calculated antiferromagnetic order at 0 K.", "The dispersion's lines are in the reciprocal axes of the conventional cell, and run from Γ up to the wave that doubles the primitive cell. A point with * is interpolated, which is least sure for the lowest branches, and can make a real mode imaginary. On a superlattice under 10 Å across, a low mode with * can be off by half or more, as one was in our test of HfVGe. Here the interpolation may well make the lowest modes too soft. Without the LO–TO splitting, its longitudinal modes may be too low at ζ = 0, and any interpolated point is less sure.", "The remaining notes are on the crystal's structure and ground state.", "The crystal's relaxation began in space group P1 with 8 atoms in the primitive cell, and ended within 0.03 Å of the higher symmetry of space group C2."]}, "run_times": {"this_property": ["r²SCAN+rVV10 single point, 136 runs (spin-polarised): from 16 s (16 atoms, 240 k-points) to 3.2 min (64 atoms, 60 k-points) on 16 vCPUs (AMD EPYC), summing to 2.6 h.", "PBEsol+U single point, 4 runs (16 atoms, spin-polarised): from 12 s (20 k-points, light settings) to 16 s (40 k-points) on 4 vCPUs (AMD EPYC), summing to 56 s.", "PBEsol+U single point (16 atoms, 160 k-points, spin-polarised): 30 s on 16 vCPUs (AMD EPYC).", "PBEsol+U search for the lowest filling of the orbitals, 2 runs (16 atoms, 12 k-points, spin-polarised, light settings): 8 to 20 s each on 4 vCPUs (AMD EPYC).", "PBEsol+U relaxation, 3 runs (16 atoms, spin-polarised): from 22 s (72 k-points, 2 steps) to 56 s (84 k-points, 12 steps) on 16 vCPUs (AMD EPYC), summing to 1.8 min.", "PBEsol+U single point with band energies, 2 runs (16 atoms, 160 k-points, spin-polarised): 29 s (bands at 29 k-points) and 57 s (bands at 244 k-points) on 16 vCPUs (AMD EPYC).", "phonopy, phonon spectrum and thermal properties from given force constants (8 atoms): 2 s on 4 vCPUs (AMD EPYC).", "phonopy, phonon density of states from given force constants (8 atoms): 2 s on 4 vCPUs (AMD EPYC).", "phonopy, phonon dispersion from given force constants (8 atoms): 2 s on 4 vCPUs (AMD EPYC).", "Together these used 42 vCPU-hours."]}}